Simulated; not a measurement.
{"formula": "La3Si5", "space_group": "Cmcm", "property": "optical response and colour of a metal", "method": {"name": "r²SCAN", "program": "dft", "known_error": "In our tests on 21 metals, its reflectance near 633 nm missed the measured one by 4 percentage points in the median, but by 19 to 28 in copper, TiN and AuAl₂, and in an earlier test by 38 in VN."}, "notes": ["The spectrum is that of independent particles, without local fields or spin–orbit coupling. The free electrons' damping isn't calculated, but taken as 0.1 eV. The transitions between bands are smeared by 0.1 eV, and their lifetimes, which would smooth peaks and dips, are left out.", "A reflectance is a flat surface's at normal incidence, and the colour is that of its mirror reflection in daylight. They and ε are means over polarisations. The film is free-standing and has that mean ε, and the sunlight is AM1.5G. The sphere is far smaller than the wavelength, and a value for a range is a mean over photon energy. The dip is the lowest clear local minimum from 390 to 750 nm, and its place is only rough.", "r²SCAN misplaces the f levels of La, so the transitions from or to them are unreliable.", "The lowest plasmon is taken as the first energy at which ε₁ rises through zero with an ε₂ under 2, or under 5 if that zero is sharp. The strongest peak of energy loss can lie far higher. Over 8 eV ε₁ often grazes zero, so the plasmon can be many eV wide, and another zero could have counted. Its energy hasn't been tested against measurement."], "caution": "The crystal's structure or ground state is in some doubt; see the notes after the results.", "structure": {"cell": {"a": 9.607, "b": 7.886, "c": 9.565}, "sites": [["La", "4c", 0, 0.1577, 0.25], ["La", "8e", 0.2911, 0, 0], ["Si", "4c", 0, 0.566, 0.25], ["Si", "8f", 0, 0.1978, 0.5671], ["Si", "8g", 0.1842, 0.7864, 0.25]], "relaxed_in": "r²SCAN", "starting_structure": "a guess, made by putting other elements into another crystal's structure, and relaxing or resizing it with learned potentials"}, "values": {"unscreened_plasma_energy_of_free_electrons_eV": 2.91, "least_unscreened_plasma_energy_over_polarisations_eV": 2.5, "polarisation_of_plasmon_and_onset": "along c", "lowest_plasmon_eV": 13.93, "interband_onset_eV": null, "reflectance_percent": {"450 nm": 47, "550 nm": 46, "633 nm": 46, "650 nm": 46}, "permittivity_at_633_nm": {"ε1": 4.0, "ε2": 16}, "dip_in_reflectance": {"wavelength_nm": 560, "reflectance_percent": 45}, "interband_ε2": {"0.5 eV": 67, "0.75 eV": 38, "1 eV": 28, "1.25 eV": 24, "1.5 eV": 20, "2 eV": 15, "3 eV": 16, "5 eV": 10}, "colour_CIELAB": {"L*": 74, "a*": -1, "b*": -1, "C*": 1}, "sunlight_absorbed_by_an_opaque_piece_percent": 47, "daylight_through_a_10_nm_film_percent": 27, "width_of_hyperbolic_range_eV": 0.0, "absorption_of_a_small_sphere_in_water_um2_per_um3": {"400 to 700 nm": 14, "700 to 1350 nm": 6.5}, "mean_interband_ε2_from_800_to_2500_nm": 32}, "ground_state": {"method": "r²SCAN", "program": "dft", "energy_above_hull_meV_per_atom": 50, "magnetic_order": "none"}, "notes_on_the_results": {"notes": ["The free electrons' plasma energy is 2.91 eV (2.9 along a, 2.5 along b and 3.3 along c). The plasmon is given for light polarised along c, where the crystal conducts best. That polarisation's ε₁ first rises through zero at 1.41 eV, but with an ε₂ of 19 that is too damped to count as a plasmon. The lowest zero that is sharp, or has little loss, is the plasmon at 13.93 eV.", "For light polarised along c, the ε₂ of the transitions between bands is already over 1 at 0.3 eV, the lowest energy that is looked at, so no onset is given. A clear window, in which it stays under 1 just above the plasmon, is looked for only where the plasmon lies under 5 eV.", "At 633 nm, depending on the polarisation, it reflects 43% along a, 51% along b and 43% along c, a contrast of 8 points.", "The absorption of a small sphere of it in water has no strong, clear peak between 0.5 and 5 eV, but rises to 51 μm² per μm³ by 5 eV. The sphere's plasmon needs ε₁ near −3.5 and a small ε₂.", "From 0.66 eV to 1.67 eV, ε₁ is negative for one polarisation and positive for another, and that is the widest of several such stretches. But to count as hyperbolic it has to be larger in size than ε₂ in both, and no such range is 0.05 eV wide. Within that stretch it comes nearest at 1.36 eV, where ε is −4.4 + 22i along a, 5.5 + 25i along b and −0.51 + 20i along c.", "The remaining notes are on the crystal's structure and ground state.", "The crystal lies 50 meV per atom above another structure of this formula, one built by analogy with a form of Sm₃Ge₅, in space group P-62c."]}, "run_times": {"this_property": ["r²SCAN single point with independent-particle optics (16 atoms, 192 k-points, 48-point k-mesh for the optics, 228 bands, k·p interpolation between the k-points): 84 s on 16 vCPUs (Intel Xeon)."]}}